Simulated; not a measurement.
{"formula": "BiMg2O2(PO4)", "space_group": "Pnma", "property": "lattice thermal conductivity", "of": {"temperature_K": 600}, "method": {"name": "the phonons' Boltzmann equation with three-phonon, four-phonon and isotope scattering, and wave-like tunnelling between branches, on forces from r²SCAN", "program": "The DFT code, phono3py 4.13 and FourPhonon 1.3, with our own scripts for the force constants", "known_error": "In our test of r²SCAN near 300 K on 7 crystals with such strongly damped phonons, it was typically a factor of 1.4 from the measured value, and mostly too low."}, "notes": ["The crystal is taken as perfectly ordered, and any mixing of its elements on one kind of site, as in a solid solution, would usually lower the conductivity, and greatly if their masses differ widely.", "The conductivity is a mean over directions, for the perfect lattice as it is at 0 K, whether or not that survives to this temperature.", "The force constants were fitted to the forces in 36 randomly displaced supercells, with Born charges found by perturbation theory with r²SCAN.", "The strongest bonds set the cubic forces' share, which says little of a loosely held atom.", "The carriers' medians are weighted by the heat that each mode carries, and that of the free path needn't be the product of the other two. These medians follow whichever modes still carry the heat, so more scattering can raise them.", "Branches are counted from the lowest at each wavevector.", "The phonons' mesh has 105 wavevectors, and a listed mode's share of the heat is that of all its equivalent wavevectors together. The modes nearest Γ also stand for the longer waves that the mesh misses, so their shares, and those of the lowest frequencies, depend on the mesh. The four-phonon rates are sampled at random, so the lifetime and share of a mode that is scattered mostly that way can be far off.", "Tunnelling between branches is in the conductivity, and is left out of the shares of the heat and of the medians.", "The grains' walls are taken to scatter every phonon.", "Wavevectors q are in the reciprocal axes of the conventional cell.", "The vibrations are calculated without spin–orbit coupling, which can shift them with such heavy atoms.", "The remaining notes are on the crystal's structure and ground state.", "With spin–orbit coupling a gap in r²SCAN is usually too narrow, so it needn't be nearer the real one than the gap without."], "caution": "Some of these results are doubtful; see the notes after them.", "values": {"conductivity_W_per_m_K": 2.2, "conductivity_by_axis_W_per_m_K": null, "isotopically_pure_conductivity_W_per_m_K": 2.2, "conductivity_in_100_nm_grains_W_per_m_K": 1.9, "frequency_below_which_heat_is_carried_in_100_nm_grains_cm-1": {"50%": 77, "90%": 447}, "percent_of_heat_by_the_lowest_three_branches_in_100_nm_grains": 35, "lattice_thermal_diffusivity_mm2_per_s": 0.72, "isochoric_heat_capacity_MJ_per_m3_K": 3.01, "heat_carriers": {"median_free_path_nm": 8.4, "median_speed_km_per_s": 2.5, "median_lifetime_ps": 4.1, "percent_of_heat_capacity_that_carries_half_the_heat": 0.92}, "frequency_below_which_heat_is_carried_cm-1": {"50%": 56, "90%": 392}, "percent_of_heat_by_frequency_cm-1": {"0 to 100": 59, "100 to 200": 16, "200 to 300": 12, "300 to 400": 3, "400 to 500": 4, "500 to 600": 3, "over 600": 3}, "percent_of_heat_by_branch": {"1": 13, "2": 22, "3": 5, "4": 16, "5": 1, "6": 1, "7 to 120": 43}, "modes_that_carry_the_most_heat": [{"branch": 4, "at": "q = (0, 0, 1/5)", "equivalent_wavevectors": 2, "frequency_cm-1": 50, "speed_km_per_s": 5.4, "lifetime_ps": 14, "percent_of_heat": 8.0}, {"branch": 2, "at": "q = (0, 1/7, 1/5)", "equivalent_wavevectors": 4, "frequency_cm-1": 46, "speed_km_per_s": 3.2, "lifetime_ps": 13, "percent_of_heat": 4.7}, {"branch": 2, "at": "q = (1/3, 0, 0)", "equivalent_wavevectors": 2, "frequency_cm-1": 28, "speed_km_per_s": 3.0, "lifetime_ps": 19, "percent_of_heat": 4.0}, {"branch": 4, "at": "q = (0, 1/7, 0)", "equivalent_wavevectors": 2, "frequency_cm-1": 56, "speed_km_per_s": 4.3, "lifetime_ps": 8.1, "percent_of_heat": 3.2}, {"branch": 2, "at": "q = (0, 0, 1/5)", "equivalent_wavevectors": 2, "frequency_cm-1": 26, "speed_km_per_s": 2.9, "lifetime_ps": 17, "percent_of_heat": 2.8}, {"branch": 4, "at": "q = (1/3, 0, 0)", "equivalent_wavevectors": 2, "frequency_cm-1": 44, "speed_km_per_s": 4.0, "lifetime_ps": 6.9, "percent_of_heat": 2.5}, {"branch": 2, "at": "q = (0, 1/7, 0)", "equivalent_wavevectors": 2, "frequency_cm-1": 27, "speed_km_per_s": 2.9, "lifetime_ps": 14, "percent_of_heat": 2.5}, {"branch": 2, "at": "q = (1/3, 0, 1/5)", "equivalent_wavevectors": 4, "frequency_cm-1": 38, "speed_km_per_s": 2.5, "lifetime_ps": 10, "percent_of_heat": 2.4}], "heat_capacity_weighted_anharmonic_linewidth_percent_of_frequency": 5.9, "that_linewidth_without_four_phonon_scattering_percent": 3.7, "cubic_forces_at_classical_thermal_displacements_percent_of_harmonic": 19, "four_phonon_percent_of_heat_carrying_phonons_scattering": 25, "tunnelling_percent_of_conductivity": 34}, "structure": {"cell": {"a": 11.901, "b": 5.286, "c": 7.808}, "sites": [["Bi", "4c", 0.0971, 0.25, 0.0088], ["Mg", "4c", 0.4011, 0.25, 0.1906], ["Mg", "4c", 0.4058, 0.25, 0.7984], ["P", "4c", 0.1983, 0.25, 0.4823], ["O", "4c", 0.2551, 0.25, 0.3068], ["O", "4c", 0.284, 0.25, 0.6274], ["O", "8d", 0.0045, 0.5019, 0.8281], ["O", "8d", 0.1245, 0.0077, 0.4946]], "relaxed_in": "r²SCAN", "starting_structure": "a calculated one from the Materials Project"}, "ground_state": {"method": "r²SCAN", "program": "dft", "energy_above_hull_meV_per_atom": 0, "magnetic_order": "none"}, "notes_on_the_results": {"notes": ["The values by direction aren't settled, since the mesh of phonons is too coarse for them.", "The conductivity would be 34% higher without four-phonon scattering, and unchanged in the relaxation-time approximation.", "Our own correction for the longest sound waves, which phono3py's mesh samples poorly, gives 11% of the conductivity.", "Tunnelling isn't calculated again for the mean values without four-phonon scattering, with one isotope of each element and in grains, but is held at 0.74 W/(m K).", "By the fitted force constants, the lowest optical mode at Γ is 43 cm⁻¹, moving the atoms mostly along b, with 86% of its kinetic energy on Bi; and the lowest mode of the waves that double the cell, at q = (1/2, 0, 0), is 32 cm⁻¹, moving the atoms mostly along b, with 70% of its kinetic energy on Bi and 17% on O. Under 40 cm⁻¹ the fit can be off by tens of cm⁻¹, and can hide a weak instability.", "At 600 K its phonons are strongly damped. Heat then also shifts their frequencies, which is left out, and can change the value by a third or more.", "A separate calculation of its harmonic spectrum, by frozen waves, found no imaginary mode at its own wavevectors.", "The remaining notes are on the crystal's structure and ground state.", "The ground state's band edges weren't searched for again with spin–orbit coupling, so its gap with that may be too wide.", "Without spin–orbit coupling, a wide gap in r²SCAN of an oxide of Bi is typically within about 10% of the measured edge of absorption."]}, "run_times": {"this_property": ["Drawing of randomly displaced supercells: 3 s on 4 vCPUs (Intel Xeon).", "r²SCAN single point, 40 runs: from 12 s (120 atoms, 2 k-points) to 89 s (200 atoms, 6 k-points) on 16 vCPUs (AMD EPYC), summing to 19 min.", "r²SCAN DFPT permittivity and Born charges with their ground state (40 atoms, 24 k-points, further k-points of its own for the field's response): 60 s on 16 vCPUs (AMD EPYC).", "phono3py and FourPhonon, phonon Boltzmann transport with three-phonon scattering and randomly sampled four-phonon processes, after a fit of force constants to given forces (40 atoms, 105 three-phonon q-points): 6.4 min on 16 vCPUs (Intel Xeon).", "Together these used 7.0 vCPU-hours."]}}